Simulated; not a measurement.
{"formula": "Co3TeO8", "space_group": "P1", "property": "relaxed structure and formation energy", "method": {"name": "r²SCAN+U (U = 2.3 eV on Co)", "program": "dft", "known_error": "On oxides and halides with a U in our tests, it missed measured formation enthalpies by 0.03 eV per atom and volumes by 1% on average. Its competing phases and elements may have used any of our builds. Put on one zero, their energies agreed within 0.13 meV per atom in nine of ten, but about one magnetic run in fifty ended in another state."}, "notes": ["A learned potential took the relaxation's first steps, and DFT finished it. No distortion of lower symmetry was looked for, except any that an order of spins or orbitals brings, so the crystal may be unstable against one.", "The values with spin–orbit coupling rest on a further run, with no atom moved and the spins started along c. All the others leave it out.", "The hull is built from a list of measured and predicted phases of these elements, in the same method. Most of those were relaxed by a learned potential and then loosely by DFT, which in a few left the potential's cell as it was.", "The energies of the metals with a U, and of O₂, F₂ and Cl₂, each have a shift that is fitted to measured formation enthalpies.", "A label such as Co1 counts that element's sites, in the structure's order.", "The crystal's structure is within 0.1 Å of space group P2.", "The formation energy is relative to Co's fitted energy, trigonal Te and O₂'s fitted energy.", "In our tests on oxides, the gap in r²SCAN with a U missed measured ones by 0.5 eV on average, and was about as often too wide as too narrow.", "r²SCAN+U can choose the wrong magnetic order, or give one to a crystal that really has none.", "With a U, an order of the d orbitals can distort a crystal far more than it really does."], "caution": "Some of these results are doubtful; see the notes after them.", "values": {"formation_energy_eV_per_atom": -1.056, "energy_above_hull_meV_per_atom": 82, "band_gap_eV": 0.14, "gap_is_direct": false, "least_direct_gap_eV": 0.23, "density_g_per_cm3": 6.45, "volume_Å3_per_atom": 9.28, "magnetic_order": "ferromagnetic", "kind_of_order_is_decided_in_this_method": true, "net_moment_μB_per_formula_unit": 1.0, "formation_energy_with_spin_orbit_eV_per_atom": -1.051, "band_gap_with_spin_orbit_eV": 0.14, "dimensions_of_bonding": 3, "is_polar": true, "nearest_neighbours_Å": {"Co–O": 1.83, "Te–O": 1.91}, "neighbours": {"Co1, Co2 and Co3": "6 O at 1.83 to 1.97 Å [CoO₆ octahedron, angles 81 to 98°]", "Te": "6 O (1 at 1.91, 3 at 1.92 and 2 at 1.93 Å) [TeO₆ octahedron, angles 81 to 97°]", "O1 and O8": "3 Co at 1.83 to 1.90 Å", "O2 and O7": "2 Co at 1.88 to 1.90 Å and 1 Te at 1.91 to 1.92 Å", "O3, O4, O5 and O6": "2 Co at 1.89 to 1.97 Å and 1 Te at 1.92 to 1.93 Å"}, "shortest_distances_of_other_pairs_Å": {"Co–Co": 2.84}, "lowest_mixture_of_other_formulas": [{"formula": "CoTeO4", "space_group": "P2_1/c", "share_of_atoms": 0.5, "formation_energy_eV_per_atom": -1.258, "structure_is_from": "the Materials Project"}, {"formula": "Co3O4", "space_group": "Fd-3m", "share_of_atoms": 0.389, "formation_energy_eV_per_atom": -1.309, "structure_is_from": "the Materials Project"}, {"formula": "O2", "share_of_atoms": 0.111}], "energy_above_that_mixture_meV_per_atom": 82}, "structure": {"cell": {"a": 4.302, "b": 4.853, "c": 5.332, "alpha": 90, "beta": 90.02, "gamma": 90.97}, "sites": [["Co", "1a", 0, 0, 0], ["Co", "1a", 0.0011, 0.4999, 0.2784], ["Co", "1a", 0.5008, 0.5013, 0.8032], ["Te", "1a", 0.5002, 0.0009, 0.5003], ["O", "1a", 0.2349, 0.3313, 0.0319], ["O", "1a", 0.2395, 0.8312, 0.25], ["O", "1a", 0.2611, 0.8216, 0.7619], ["O", "1a", 0.267, 0.3323, 0.5351], ["O", "1a", 0.7337, 0.6699, 0.5342], ["O", "1a", 0.7382, 0.1785, 0.7634], ["O", "1a", 0.7652, 0.1677, 0.253], ["O", "1a", 0.7668, 0.6657, 0.0284]], "relaxed_in": "r²SCAN+U (U = 2.3 eV on Co)", "before_relaxation": {"source": "a calculated one from the Alexandria database", "space_group": "P2", "cell": {"a": 4.35, "b": 5.375, "c": 4.902, "beta": 91}, "sites": [["Co", "1a", 0, 0, 0], ["Co", "1b", 0, 0.2751, 0.5], ["Co", "1c", 0.5, 0.4693, 0], ["Te", "1d", 0.5, 0.7754, 0.5], ["O", "2e", 0.2364, 0.2415, 0.8311], ["O", "2e", 0.2371, 0.0282, 0.33], ["O", "2e", 0.2582, 0.5132, 0.3191], ["O", "2e", 0.2659, 0.7389, 0.8322]]}}, "notes_on_the_results": {"notes": ["The crystal's relaxation began in space group P2 with 12 atoms in the primitive cell, and didn't keep that symmetry.", "Through their 6 O, Co1 and Co2 each share edges with 2 Co, and corners with 4 Co (Co–O–Co 127 to 130°) and 4 Te. Through its 6 O, Co3 shares edges with 2 Te, and corners with 8 Co (Co–O–Co 127 to 130°). Through its 6 O, Te shares edges with 2 Co, and corners with 8 Co.", "Another structure of this formula, one from the Materials Project in space group P6_3mc, lies 6 meV per atom above the crystal.", "Occupations of the d shells' natural orbitals, out of 1 for each spin, with U = 2.3 eV on Co: Co2, majority 1.00, 0.99 × 2, 0.33, 0.30 and minority 0.99 × 2, 0.94, 0.36, 0.31; Co1, majority 0.99 × 3, 0.33, 0.31 and minority 0.99, 0.97, 0.96, 0.35, 0.31; Co3, majority 1.00, 0.99 × 2, 0.38 × 2 and minority 0.99, 0.98, 0.71, 0.40, 0.36.", "The electrons with a U may settle in several states, and this is the lowest that a search found in this cell. The orbitals with a U have less symmetry than the starting structure, and the atoms were free to follow.", "The band gap is indirect, from a point near k = (0.06, 0.31, −0.07) to the zone-boundary point k = (0, 0, 0.5). Both edges of the gap belong to the minority spin. The least direct gap within one spin lies at a point near k = (0.18, 0.13, 0.1). Here k is in the reciprocal axes of the conventional cell.", "Spin–orbit coupling changes the gap by at most a third, and on average narrows the direct gaps by under a third of the least one, so the bands are taken not to be inverted by it."]}, "run_times": {"relaxation_and_ground_state": ["The learned potential PET-OMat, first guess at the structure, which DFT may not use (12 atoms): 10 s on 4 vCPUs (AMD EPYC).", "r²SCAN+U single point, 27 runs (12 atoms): from 9 s (108 k-points, light settings) to 1.7 min (72 k-points, spin-polarised) on 4 vCPUs, summing to 18 min.", "r²SCAN+U single point, 21 runs (spin-polarised): from 10 s (12 atoms, 120 k-points, light settings) to 2.5 min (24 atoms, 192 k-points) on 16 vCPUs, summing to 15 min.", "r²SCAN+U search for the lowest filling of the orbitals, 4 runs (12 atoms, 24 k-points, spin-polarised, light settings): 3.4 to 10 min each on 4 vCPUs, summing to 27 min.", "r²SCAN+U relaxation, 19 runs (spin-polarised): from 23 s (12 atoms, 160 k-points, 2 steps) to 58 min (48 atoms, 200 k-points, 7 steps) on 16 vCPUs, summing to 3.0 h.", "r²SCAN+U single point with band energies, 4 runs (12 atoms, spin-polarised): from 15 s (108 k-points, bands at 20 k-points) to 92 s (336 k-points, bands at 517 k-points) on 16 vCPUs (Intel Xeon), summing to 2.9 min.", "r²SCAN+U+SOC single point with band energies, 2 runs (12 atoms, 108 k-points): 73 s (bands at 20 k-points) and 77 s (with a search for the band edges over many further k-points) on 16 vCPUs (Intel Xeon).", "Together these used 57 vCPU-hours."]}}